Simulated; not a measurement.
{"formula": "Li2PtSb", "space_group": "F-43m", "property": "surface energy and work function", "of": {"face": "(1 1 1)", "terminations": ["Li, with Sb at 0.91 Å beneath it as cut", "Li, with Pt at 0.91 Å beneath it as cut"]}, "method": {"name": "r²SCAN on a slab", "program": "dft", "known_error": "In our r²SCAN tests, work functions were 0.2 eV too low on average and up to 0.7 (37 faces of 16 crystals), and five elements' mean surface energies within 21% of measurement; compounds' are untested."}, "notes": ["The surface stress is rough: in our test on one face of a metal, it went from 0.8 to 1.9 N/m with the mesh and the thickness.", "The cut breaks 23.2 Li–Pt (2.73 to 3.15 Å), 23.2 Li–Sb (2.73 to 3.15 Å), 17.4 Li–Li (2.73 Å) and 5.8 Pt–Sb (2.73 Å) bonds per nm², for the two new faces together.", "The slab's two sides differ, so its energy and stress are their means, and any pair of numbers is in the order of the terminations.", "The slab is bare and stoichiometric. A learned potential (PET-OMat) chose its cut and starting positions, from which r²SCAN relaxed it, with its middle held. A reconstruction may have been missed, and no other thickness was tried.", "The values leave out spin–orbit coupling."], "values": {"mean_surface_energy_J_per_m2": 0.58, "work_function_eV": [2.86, 2.94], "mean_tensile_surface_stress_averaged_over_directions_N_per_m": -0.1, "outer_atoms_move_out_from_slab_middle_A": [{"Li": -0.06}, {"Li": -0.14}]}, "structure": {"cell": {"a": 6.309}, "sites": [["Li", "4a", 0, 0, 0], ["Li", "4c", 0.25, 0.25, 0.25], ["Pt", "4b", 0.5, 0.5, 0.5], ["Sb", "4d", 0.75, 0.75, 0.75]], "relaxed_in": "r²SCAN", "starting_structure": "a calculated one from the Materials Project", "slab": {"atoms": 16, "thickness_A": 14.6, "surface_cell": {"a": 4.46, "b": 4.46, "gamma": 120.0}}}, "ground_state": {"method": "r²SCAN", "program": "dft", "energy_above_hull_meV_per_atom": 0, "magnetic_order": "none"}, "run_times": {"this_property": ["The learned potential PET-OMat, first guess at the structure, which DFT may not use (4 atoms): 8 s on 4 vCPUs (AMD EPYC).", "The learned potential PET-OMat, screening and relaxations of candidate slabs, 3 runs (at most 112 atoms): from 30 s (1 face) to 1.7 min (8 faces) on 16 vCPUs, summing to 3.1 min.", "r²SCAN relaxation in a fixed cell, 4 runs (cell with vacuum): from 9 s (16 atoms, 81 k-points, 4 steps) to 65 s (40 atoms, 36 k-points, 6 steps) on 16 vCPUs (AMD EPYC), summing to 2.2 min.", "r²SCAN single point, 4 runs (cell with vacuum): from 9 s (16 atoms, 169 k-points) to 60 s (40 atoms, 81 k-points) on 16 vCPUs (AMD EPYC), summing to 2.2 min.", "r²SCAN single point, 4 runs: from 29 s (4 atoms, 3,042 k-points) to 54 s (4 atoms, 3,510 k-points) on 4 vCPUs (AMD EPYC), summing to 2.7 min.", "Together these used 2.2 vCPU-hours.", "These runs were for 4 cuts of its faces together."]}}